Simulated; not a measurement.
{"formula": "TaWO5", "space_group": "C2/c", "property": "surface energy and band edges", "of": {"face": "(0 0 1)", "terminations": ["O, with W at 0.85 Å beneath it as cut", "O, with TaO at 1.32 Å beneath it as cut"]}, "method": {"name": "r²SCAN+U (U = 3 eV on W) on a slab", "program": "dft"}, "notes": ["Those differ slightly, which adds to the error of any difference between the runs, and can by itself fail a check.", "The cut isn't flat, but goes round some atoms.", "The cut breaks 11.4 Ta–O (1.96 to 2.37 Å) and 7.6 W–O (1.99 to 2.02 Å) bonds per nm², for the two new faces together.", "The slab's two sides differ, so its energy and stress are their means, and any pair of numbers is in the order of the terminations.", "With a U, the d or f electrons at a face may have several states, and no other was sought.", "The slab is bare and stoichiometric. A learned potential (PET-OMat) chose its cut.", "The values leave out spin–orbit coupling.", "The remaining notes are on the crystal's structure and ground state.", "The gap in r²SCAN+U may be too narrow, but a U on Mo or W can also open a gap in a crystal that is really a metal.", "The magnetic orders were compared without spin–orbit coupling, which is strong on W, and can change which is lowest.", "r²SCAN+U can choose the wrong magnetic order, or give one to a crystal that really has none.", "A U can give moments to a compound with one d electron that really has none, as it does the metal SrVO₃, and VO₂, whose ions really pair."], "caution": "Some of these results are doubtful; see the notes after them.", "values": {"mean_surface_energy_J_per_m2": null, "ionisation_energy_eV": null, "electron_affinity_eV": null}, "structure": {"cell": {"a": 8.41, "b": 6.267, "c": 7.117, "beta": 114.77}, "sites": [["Ta", "4e", 0, 0.4714, 0.25], ["W", "4a", 0, 0, 0], ["O", "4e", 0, 0.1437, 0.25], ["O", "8f", 0.0148, 0.3159, 0.9545], ["O", "8f", 0.244, 0.0287, 0.6309]], "relaxed_in": "r²SCAN+U (U = 3 eV on W)", "starting_structure": "a calculated one from the Alexandria database", "slab": {"atoms": 84, "thickness_A": 19.4, "surface_cell": {"a": 6.27, "b": 8.41, "gamma": 90.0}}}, "ground_state": {"method": "r²SCAN+U", "program": "dft", "energy_above_hull_meV_per_atom": 29, "magnetic_order": "antiferromagnetic"}, "notes_on_the_results": {"notes": ["As cut, the slab has an electric field inside, from a polar cut or from charge that passes between its sides, and it wasn't relaxed. Another termination of this face needn't have one. Such a field tilts a slab's levels, and makes its energy depend on its thickness. So its figures are unreliable, and none is given as a value."], "on_the_method": {"known_error": "None applies, since it gives no value."}}, "run_times": {"this_property": ["The learned potential PET-OMat, first guess at the structure, which DFT may not use (28 atoms): 13 s on 4 vCPUs (AMD EPYC).", "The learned potential PET-OMat, screening and relaxations of candidate slabs, 4 runs: from 2.3 min (at most 96 atoms, 1 face) to 16 min (at most 200 atoms, 6 faces) on 16 vCPUs, summing to 34 min.", "r²SCAN+U relaxation in a fixed cell, 10 runs (spin-polarised): from 48 s (28 atoms, 32 k-points, 7 steps) to 7.6 min (84 atoms, 12 k-points, cell with vacuum, 11 steps) on 16 vCPUs (AMD EPYC), summing to 34 min.", "r²SCAN+U relaxation in a fixed cell, 2 runs (spin-polarised, cell with vacuum): 9.0 min (112 atoms, 16 k-points, 8 steps) and 31 min (168 atoms, 9 k-points, 16 steps) on 32 vCPUs (AMD EPYC).", "r²SCAN+U single point, 17 runs (spin-polarised): from 16 s (28 atoms, 48 k-points) to 6.3 min (168 atoms, 9 k-points, cell with vacuum) on 16 vCPUs (AMD EPYC), summing to 35 min.", "r²SCAN+U single point, 3 runs (spin-polarised, cell with vacuum): from 10 min (112 atoms, 36 k-points) to 63 min (140 atoms, 42 k-points) on 32 vCPUs, summing to 88 min.", "r²SCAN+U single point with band energies, 3 runs (spin-polarised, cell with vacuum): from 4.8 min (84 atoms, 20 k-points, bands at 20 k-points) to 14 min (168 atoms, 9 k-points, bands at 14 k-points) on 16 vCPUs (AMD EPYC), summing to 29 min.", "r²SCAN+U single point with band energies (28 atoms, 24 k-points, bands at 1 k-point, spin-polarised): 28 s on 4 vCPUs (AMD EPYC).", "HSE06 single point with band energies (28 atoms, 24 k-points, bands at 5 k-points, spin-polarised): 1.8 min on 16 vCPUs (AMD EPYC).", "PBEsol+U single point, 2 runs (28 atoms, 8 k-points, spin-polarised): 14 s each on 4 vCPUs (AMD EPYC).", "PBEsol+U search for the lowest filling of the orbitals (28 atoms, 8 k-points, spin-polarised, light settings): 77 s on 4 vCPUs (AMD EPYC).", "HSE06 single point with band energies (28 atoms, 24 k-points, bands at 5 k-points, spin-polarised): 5.4 min on 16 vCPUs (AMD EPYC).", "HSE06 single point, 2 runs (4 k-points, spin-polarised, cell with vacuum): 88 min (84 atoms) and 2.7 h (112 atoms) on 32 vCPUs.", "HSE06 single point (56 atoms, 6 k-points, spin-polarised, cell with vacuum): 44 min on 16 vCPUs (AMD EPYC).", "r²SCAN+U relaxation in a fixed cell (112 atoms, 4 k-points, spin-polarised, cell with vacuum, 17 steps): 1.8 h on 16 vCPUs (AMD EPYC).", "r²SCAN+U single point, 2 runs (84 atoms, 12 k-points, spin-polarised, cell with vacuum): 16 to 21 min each on 16 vCPUs (AMD EPYC).", "r²SCAN+U single point (140 atoms, 9 k-points, spin-polarised, cell with vacuum): 30 min on 32 vCPUs (AMD EPYC).", "Together these used 304 vCPU-hours.", "These runs were for 6 cuts of its faces together."]}}